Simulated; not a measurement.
{"material": "amorphous Al₀.₈Zn₀.₂O₁.₄ on 4H-SiC", "family": "amorphous insulators on GaN and silicon carbide", "design": {"channel": "4H-SiC", "host": "Al", "guest": "Zn", "share": 0.2, "nitrogen": 0}, "what": "one periodic stack of amorphous Al₀.₈Zn₀.₂O₁.₄ and 4H-SiC(0001), with two interfaces", "formula": "Al40Zn10C120H24O82Si120", "method": "Quenched from the melt with the learned potential PET-MAD, and partly relaxed in r²SCAN with the channel's inner planes held. The barriers use this stack's line-up, HSE06 edges for the channel, and dielectric-dependent PBE0 edges for the vibrating glass. The channel is two mirrored halves, whose backs are capped with hydrogen and face each other across a gap.", "check_against_measurements": {"summary": "Barriers for holes were compared with 18 photoemission values from three groups, mostly of simple oxides on GaN. A change of insulator within one group's values was 0.63 eV off, against 1.03 eV for predicting no change, but among the metal oxides alone it was hardly better than predicting no change. Barriers for electrons failed the same check (1.6 eV off, no better than no change), and oxynitrides, the interface's own dipole and the other properties are unchecked.", "properties": {"barrier for holes": {"bar": "missed, with an error in a change of 0.63 eV, where 0.5 was allowed and predicting no change gives 1.03", "least_change_taken_as_resolved": "0.65 eV"}}, "failed": {"barrier for electrons": "an error in a change of 1.63 eV, against a bar of 0.50 and 1.60 for predicting no change"}}, "known_limit": "Against 12 measured cases on GaN and SiC, ten of this method's conduction edges were within about 0.8 eV, as often high as low. MgO's was about 3 eV too low, and that of an oxide of Al and Ti 1.5 eV too high. So a change in the barrier for electrons between insulators was no better than predicting none.", "caveats": ["By our own rule, a cell is partly crystallised if its cations' strongest Bragg peak is over half a perfect crystal's. Glassy ones have 0.15 to 0.4 of it, and some lie between.", "The hybrid's gaps of these glasses can miss those of real films by about 2 eV either way. Silica's is 9.9 eV against a measured 8.9 (Afanas'ev and Stesmans, 2000), and MgO's barriers on GaN are 2.3 eV for holes and 0.1 for electrons, against a measured 1.2 and 2.8 (Supardan and colleagues, 2019)."], "against_photoemission": "This very pair wasn't compared. In the check's Al₂O₃ on 4H-SiC, the insulator's conduction edge over the channel's valence edge is 0.82 eV below one group's measured value, and the barrier for holes is 0.71 eV above one group's measured value. This design may miss by another amount.", "quench_ps": 13.8, "partly_crystallised": false, "strongest_bragg_peak_of_the_cations": 0.296, "barriers_ev": {"electrons": -0.457, "holes": 3.774}, "r2scan_gap_at_one_k_point_ev": 1.837, "largest_force_left_ev_angstrom": 0.078, "structure_from_learned_potential": {"lattice_angstrom": [[9.228, 5.328, 0.0], [-9.228, 5.328, 0.0], [0.0, 0.0, 47.481]], "sites_fractional": [["Si", 0.0024, 0.5032, 0.5763], ["Si", 0.1758, 0.8419, 0.5797], ["Si", 0.0029, 0.003, 0.5772], ["Si", 0.165, 0.3395, 0.5779], ["Si", 0.3345, 0.6696, 0.5777], ["Si", 0.3352, 0.1706, 0.5753], ["Si", 0.5025, 0.5026, 0.5766], ["Si", 0.6673, 0.8328, 0.5755], ["Si", 0.5037, 0.0062, 0.5767], ["Si", 0.6723, 0.337, 0.5766], ["Si", 0.8317, 0.6702, 0.5768], ["Si", 0.8331, 0.1601, 0.5797], ["C", 0.1689, 0.6713, 0.5646], ["C", 0.3357, 0.0039, 0.5632], ["C", 0.1669, 0.1714, 0.5642], ["C", 0.3343, 0.5022, 0.5643], ["C", 0.5012, 0.836, 0.5641], ["C", 0.5041, 0.3362, 0.5637], ["C", 0.6669, 0.6674, 0.5627], ["C", 0.8354, 0.9995, 0.5635], ["C", 0.6728, 0.1703, 0.5645], ["C", 0.8363, 0.5049, 0.5636], ["C", 0.004, 0.8358, 0.5656], ["C", 0.997, 0.3329, 0.5647], ["Si", 0.1671, 0.668, 0.5246], ["Si", 0.3333, 0.0001, 0.524], ["Si", 0.1662, 0.1675, 0.5242], ["Si", 0.3332, 0.5003, 0.5244], ["Si", 0.4998, 0.8336, 0.5243], ["Si", 0.5009, 0.3337, 0.524], ["Si", 0.6667, 0.6667, 0.5236], ["Si", 0.8338, 0.0003, 0.5241], ["Si", 0.6683, 0.1674, 0.5245], ["Si", 0.8338, 0.5008, 0.524], ["Si", 0.001, 0.8337, 0.5248], ["Si", 0.9989, 0.3326, 0.5246], ["C", 0.1667, 0.5, 0.511], ["C", 0.3333, 0.8333, 0.511], ["C", 0.1667, 1.0, 0.511], ["C", 0.3333, 0.3333, 0.511], ["C", 0.5, 0.6667, 0.511], ["C", 0.5, 0.1667, 0.511], ["C", 0.6667, 0.5, 0.511], ["C", 0.8333, 0.8333, 0.511], ["C", 0.6667, 1.0, 0.511], ["C", 0.8333, 0.3333, 0.511], ["C", 0.0, 0.6667, 0.511], ["C", 0.0, 0.1667, 0.511], ["Si", 0.1667, 0.5, 0.4711], ["Si", 0.3333, 0.8333, 0.4711], ["Si", 0.1667, 1.0, 0.4711], ["Si", 0.3333, 0.3333, 0.4711], ["Si", 0.5, 0.6667, 0.4711], ["Si", 0.5, 0.1667, 0.4711], ["Si", 0.6667, 0.5, 0.4711], ["Si", 0.8333, 0.8333, 0.4711], ["Si", 0.6667, 1.0, 0.4711], ["Si", 0.8333, 0.3333, 0.4711], ["Si", 0.0, 0.6667, 0.4711], ["Si", 0.0, 0.1667, 0.4711], ["C", 0.1667, 0.6667, 0.4578], ["C", 0.3333, 0.0, 0.4578], ["C", 0.1667, 0.1667, 0.4578], ["C", 0.3333, 0.5, 0.4578], ["C", 0.5, 0.8333, 0.4578], ["C", 0.5, 0.3333, 0.4578], ["C", 0.6667, 0.6667, 0.4578], ["C", 0.8333, 0.0, 0.4578], ["C", 0.6667, 0.1667, 0.4578], ["C", 0.8333, 0.5, 0.4578], ["C", 0.0, 0.8333, 0.4578], ["C", 0.0, 0.3333, 0.4578], ["Si", 0.1667, 0.6667, 0.4181], ["Si", 0.3333, 0.0, 0.4181], ["Si", 0.1667, 0.1667, 0.4181], ["Si", 0.3333, 0.5, 0.4181], ["Si", 0.5, 0.8333, 0.4181], ["Si", 0.5, 0.3333, 0.4181], ["Si", 0.6667, 0.6667, 0.4181], ["Si", 0.8333, 0.0, 0.4181], ["Si", 0.6667, 0.1667, 0.4181], ["Si", 0.8333, 0.5, 0.4181], ["Si", 0.0, 0.8333, 0.4181], ["Si", 0.0, 0.3333, 0.4181], ["C", 1.0, 0.5, 0.4049], ["C", 0.1667, 0.8333, 0.4049], ["C", 0.0, 0.0, 0.4049], ["C", 0.1667, 0.3333, 0.4049], ["C", 0.3333, 0.6667, 0.4049], ["C", 0.3333, 0.1667, 0.4049], ["C", 0.5, 0.5, 0.4049], ["C", 0.6667, 0.8333, 0.4049], ["C", 0.5, 1.0, 0.4049], ["C", 0.6667, 0.3333, 0.4049], ["C", 0.8333, 0.6667, 0.4049], ["C", 0.8333, 0.1667, 0.4049], ["Si", 1.0, 0.5, 0.365], ["Si", 0.1667, 0.8333, 0.365], ["Si", 0.0, 0.0, 0.365], ["Si", 0.1667, 0.3333, 0.365], ["Si", 0.3333, 0.6667, 0.365], ["Si", 0.3333, 0.1667, 0.365], ["Si", 0.5, 0.5, 0.365], ["Si", 0.6667, 0.8333, 0.365], ["Si", 0.5, 1.0, 0.365], ["Si", 0.6667, 0.3333, 0.365], ["Si", 0.8333, 0.6667, 0.365], ["Si", 0.8333, 0.1667, 0.365], ["C", 0.1667, 0.6667, 0.3518], ["C", 0.3333, 0.0, 0.3518], ["C", 0.1667, 0.1667, 0.3518], ["C", 0.3333, 0.5, 0.3518], ["C", 0.5, 0.8333, 0.3518], ["C", 0.5, 0.3333, 0.3518], ["C", 0.6667, 0.6667, 0.3518], ["C", 0.8333, 0.0, 0.3518], ["C", 0.6667, 0.1667, 0.3518], ["C", 0.8333, 0.5, 0.3518], ["C", 0.0, 0.8333, 0.3518], ["C", 0.0, 0.3333, 0.3518], ["H", 0.1667, 0.6667, 0.3292], ["H", 0.3333, 0.0, 0.3292], ["H", 0.1667, 0.1667, 0.3292], ["H", 0.3333, 0.5, 0.3292], ["H", 0.5, 0.8333, 0.3292], ["H", 0.5, 0.3333, 0.3292], ["H", 0.6667, 0.6667, 0.3292], ["H", 0.8333, 0.0, 0.3292], ["H", 0.6667, 0.1667, 0.3292], ["H", 0.8333, 0.5, 0.3292], ["H", 0.0, 0.8333, 0.3292], ["H", 0.0, 0.3333, 0.3292], ["Si", 0.0044, 0.5068, 0.9978], ["Si", 0.1691, 0.8408, 0.9987], ["Si", 0.998, 0.0029, 0.0003], ["Si", 0.17, 0.3395, 0.997], ["Si", 0.342, 0.6789, 0.9976], ["Si", 0.3372, 0.1746, 0.9996], ["Si", 0.5035, 0.5055, 0.0002], ["Si", 0.6742, 0.8405, 0.0017], ["Si", 0.5042, 0.0099, 0.0014], ["Si", 0.6686, 0.3383, 0.0007], ["Si", 0.8372, 0.6705, 0.0022], ["Si", 0.8319, 0.17, 0.9993], ["C", 0.1717, 0.6732, 0.0115], ["C", 0.3354, 0.007, 0.0129], ["C", 0.1688, 0.1721, 0.0117], ["C", 0.3359, 0.5069, 0.0115], ["C", 0.5053, 0.8414, 0.0134], ["C", 0.5017, 0.3388, 0.0139], ["C", 0.6688, 0.6704, 0.014], ["C", 0.8357, 0.0068, 0.0145], ["C", 0.6691, 0.1736, 0.0142], ["C", 0.8371, 0.5032, 0.0132], ["C", 0.0029, 0.8378, 0.0138], ["C", 0.0031, 0.3382, 0.0112], ["Si", 0.1676, 0.6676, 0.052], ["Si", 0.3333, 0.0012, 0.0528], ["Si", 0.1672, 0.168, 0.0523], ["Si", 0.3332, 0.5011, 0.0521], ["Si", 0.5006, 0.8345, 0.053], ["Si", 0.4999, 0.334, 0.0532], ["Si", 0.6666, 0.667, 0.0535], ["Si", 0.8337, 0.0014, 0.0534], ["Si", 0.6672, 0.1678, 0.0534], ["Si", 0.8344, 0.5002, 0.053], ["Si", 0.0009, 0.8341, 0.0532], ["Si", 0.001, 0.3343, 0.0519], ["C", 0.1667, 0.5, 0.0662], ["C", 0.3333, 0.8333, 0.0662], ["C", 0.1667, 1.0, 0.0662], ["C", 0.3333, 0.3333, 0.0662], ["C", 0.5, 0.6667, 0.0662], ["C", 0.5, 0.1667, 0.0662], ["C", 0.6667, 0.5, 0.0662], ["C", 0.8333, 0.8333, 0.0662], ["C", 0.6667, 1.0, 0.0662], ["C", 0.8333, 0.3333, 0.0662], ["C", 0.0, 0.6667, 0.0662], ["C", 0.0, 0.1667, 0.0662], ["Si", 0.1667, 0.5, 0.1061], ["Si", 0.3333, 0.8333, 0.1061], ["Si", 0.1667, 1.0, 0.1061], ["Si", 0.3333, 0.3333, 0.1061], ["Si", 0.5, 0.6667, 0.1061], ["Si", 0.5, 0.1667, 0.1061], ["Si", 0.6667, 0.5, 0.1061], ["Si", 0.8333, 0.8333, 0.1061], ["Si", 0.6667, 1.0, 0.1061], ["Si", 0.8333, 0.3333, 0.1061], ["Si", 0.0, 0.6667, 0.1061], ["Si", 0.0, 0.1667, 0.1061], ["C", 0.1667, 0.6667, 0.1193], ["C", 0.3333, 0.0, 0.1193], ["C", 0.1667, 0.1667, 0.1193], ["C", 0.3333, 0.5, 0.1193], ["C", 0.5, 0.8333, 0.1193], ["C", 0.5, 0.3333, 0.1193], ["C", 0.6667, 0.6667, 0.1193], ["C", 0.8333, 0.0, 0.1193], ["C", 0.6667, 0.1667, 0.1193], ["C", 0.8333, 0.5, 0.1193], ["C", 0.0, 0.8333, 0.1193], ["C", 0.0, 0.3333, 0.1193], ["Si", 0.1667, 0.6667, 0.1591], ["Si", 0.3333, 0.0, 0.1591], ["Si", 0.1667, 0.1667, 0.1591], ["Si", 0.3333, 0.5, 0.1591], ["Si", 0.5, 0.8333, 0.1591], ["Si", 0.5, 0.3333, 0.1591], ["Si", 0.6667, 0.6667, 0.1591], ["Si", 0.8333, 0.0, 0.1591], ["Si", 0.6667, 0.1667, 0.1591], ["Si", 0.8333, 0.5, 0.1591], ["Si", 0.0, 0.8333, 0.1591], ["Si", 0.0, 0.3333, 0.1591], ["C", 1.0, 0.5, 0.1722], ["C", 0.1667, 0.8333, 0.1722], ["C", 0.0, 0.0, 0.1722], ["C", 0.1667, 0.3333, 0.1722], ["C", 0.3333, 0.6667, 0.1722], ["C", 0.3333, 0.1667, 0.1722], ["C", 0.5, 0.5, 0.1722], ["C", 0.6667, 0.8333, 0.1722], ["C", 0.5, 1.0, 0.1722], ["C", 0.6667, 0.3333, 0.1722], ["C", 0.8333, 0.6667, 0.1722], ["C", 0.8333, 0.1667, 0.1722], ["Si", 1.0, 0.5, 0.2121], ["Si", 0.1667, 0.8333, 0.2121], ["Si", 0.0, 0.0, 0.2121], ["Si", 0.1667, 0.3333, 0.2121], ["Si", 0.3333, 0.6667, 0.2121], ["Si", 0.3333, 0.1667, 0.2121], ["Si", 0.5, 0.5, 0.2121], ["Si", 0.6667, 0.8333, 0.2121], ["Si", 0.5, 1.0, 0.2121], ["Si", 0.6667, 0.3333, 0.2121], ["Si", 0.8333, 0.6667, 0.2121], ["Si", 0.8333, 0.1667, 0.2121], ["C", 0.1667, 0.6667, 0.2254], ["C", 0.3333, 0.0, 0.2254], ["C", 0.1667, 0.1667, 0.2254], ["C", 0.3333, 0.5, 0.2254], ["C", 0.5, 0.8333, 0.2254], ["C", 0.5, 0.3333, 0.2254], ["C", 0.6667, 0.6667, 0.2254], ["C", 0.8333, 0.0, 0.2254], ["C", 0.6667, 0.1667, 0.2254], ["C", 0.8333, 0.5, 0.2254], ["C", 0.0, 0.8333, 0.2254], ["C", 0.0, 0.3333, 0.2254], ["H", 0.1667, 0.6667, 0.2479], ["H", 0.3333, 0.0, 0.2479], ["H", 0.1667, 0.1667, 0.2479], ["H", 0.3333, 0.5, 0.2479], ["H", 0.5, 0.8333, 0.2479], ["H", 0.5, 0.3333, 0.2479], ["H", 0.6667, 0.6667, 0.2479], ["H", 0.8333, 0.0, 0.2479], ["H", 0.6667, 0.1667, 0.2479], ["H", 0.8333, 0.5, 0.2479], ["H", 0.0, 0.8333, 0.2479], ["H", 0.0, 0.3333, 0.2479], ["O", 0.3553, 0.4982, 0.7107], ["Al", 0.4158, 0.4577, 0.676], ["Al", 0.6268, 0.66, 0.6348], ["O", 0.3272, 0.6674, 0.6115], ["Al", 0.4929, 0.9225, 0.6897], ["Al", 0.0717, 0.2087, 0.7544], ["O", 0.2764, 0.9314, 0.7647], ["O", 0.2389, 0.3085, 0.6644], ["O", 0.8436, 0.8161, 0.8611], ["Al", 0.68, 0.5289, 0.945], ["Al", 0.5487, 0.5809, 0.79], ["O", 0.45, 0.0387, 0.7075], ["O", 0.8114, 0.1616, 0.966], ["O", 0.5065, 0.0204, 0.6103], ["O", 0.5895, 0.8154, 0.8241], ["O", 0.6971, 0.354, 0.8156], ["O", 0.9308, 0.6245, 0.8378], ["Zn", 0.0705, 0.4335, 0.6411], ["O", 0.3752, 0.7119, 0.9637], ["Al", 0.3657, 0.35, 0.9431], ["Al", 0.1176, 0.3384, 0.9234], ["O", 0.6, 0.937, 0.7604], ["Al", 0.5611, 0.7715, 0.7397], ["Al", 0.1264, 0.7824, 0.7784], ["O", 0.6558, 0.3378, 0.9663], ["O", 0.1096, 0.5511, 0.7291], ["O", 0.8298, 0.1254, 0.6136], ["Zn", 0.8587, 0.7452, 0.8962], ["Zn", 0.0012, 0.8576, 0.8362], ["O", 0.4595, 0.679, 0.7722], ["Al", 0.6738, 0.3688, 0.9024], ["O", 0.7043, 0.7025, 0.7639], ["O", 0.3595, 0.458, 0.8032], ["O", 0.8273, 0.5111, 0.9188], ["Al", 0.369, 0.0318, 0.796], ["O", 0.9453, 0.0546, 0.6686], ["Al", 0.855, 0.8326, 0.9472], ["O", 0.0029, 0.8823, 0.9217], ["O", 0.5108, 0.0177, 0.9663], ["O", 0.827, 0.6685, 0.9676], ["Al", 0.8456, 0.5201, 0.6258], ["O", 0.004, 0.0104, 0.6125], ["Zn", 0.2228, 0.5106, 0.7884], ["Zn", 0.5095, 0.3173, 0.6311], ["Al", 0.6546, 0.3378, 0.7801], ["O", 0.4203, 0.1331, 0.6556], ["O", 0.5104, 0.4981, 0.9651], ["Al", 0.9599, 0.4136, 0.7464], ["O", 0.5168, 0.5083, 0.611], ["O", 0.209, 0.5795, 0.6701], ["O", 0.1494, 0.8565, 0.8143], ["O", 0.5362, 0.3636, 0.9245], ["O", 0.7501, 0.8172, 0.6559], ["O", 0.9654, 0.7617, 0.7629], ["O", 0.6462, 0.2004, 0.9163], ["Al", 0.8392, 0.9747, 0.63], ["Al", 0.521, 0.847, 0.7933], ["O", 0.7221, 0.866, 0.719], ["O", 0.6749, 0.3018, 0.6889], ["Al", 0.7936, 0.2321, 0.6904], ["O", 0.353, 0.1695, 0.8123], ["O", 0.4704, 0.6264, 0.6571], ["O", 0.5342, 0.1566, 0.7743], ["Al", 0.4821, 0.1933, 0.6892], ["O", 0.1907, 0.3451, 0.9623], ["Al", 0.1066, 0.6754, 0.8282], ["O", 0.2038, 0.8661, 0.6137], ["O", 0.5202, 0.0532, 0.8648], ["O", 0.8767, 0.89, 0.8091], ["Al", 0.3514, 0.6864, 0.647], ["Zn", 0.4634, 0.0119, 0.7458], ["O", 0.6863, 0.0346, 0.6843], ["Zn", 0.5721, 0.217, 0.8445], ["O", 0.6883, 0.3586, 0.6116], ["Al", 0.3648, 0.3053, 0.791], ["O", 0.2705, 0.3355, 0.9132], ["Al", 0.2263, 0.6684, 0.8914], ["O", 0.8145, 0.6566, 0.6118], ["Al", 0.5367, 0.8648, 0.9521], ["Al", 0.8024, 0.6103, 0.7476], ["O", 0.1258, 0.5043, 0.9111], ["Al", 0.3657, 0.9791, 0.6332], ["Al", 0.7315, 0.7883, 0.8327], ["O", 0.9404, 0.2206, 0.9147], ["O", 0.8757, 0.5371, 0.6607], ["Al", 0.4977, 0.9972, 0.9007], ["O", 0.0055, 0.5136, 0.9638], ["O", 0.9904, 0.5033, 0.6114], ["O", 0.4049, 0.8074, 0.8912], ["O", 0.6789, 0.8233, 0.61], ["O", 0.6611, 0.6044, 0.821], ["O", 0.4239, 0.9144, 0.81], ["O", 0.1263, 0.7321, 0.9113], ["Al", 0.5042, 0.1781, 0.945], ["O", 0.3346, 0.1791, 0.6099], ["O", 0.9605, 0.3072, 0.6731], ["Al", 0.0675, 0.2284, 0.6812], ["O", 0.5875, 0.4794, 0.6619], ["O", 0.9354, 0.0323, 0.7588], ["O", 0.1702, 0.8532, 0.9651], ["O", 0.1523, 0.3436, 0.6124], ["O", 0.6636, 0.4035, 0.8671], ["O", 0.367, 0.0258, 0.9211], ["Al", 0.8778, 0.8619, 0.7737], ["Al", 0.1742, 0.8973, 0.9297], ["O", 0.1305, 0.6281, 0.7927], ["O", 0.7593, 0.5897, 0.7133], ["Zn", 0.782, 0.0573, 0.741], ["O", 0.8449, 0.2473, 0.727], ["O", 0.6792, 0.8424, 0.9668], ["O", 0.4005, 0.8647, 0.6578], ["O", 0.0468, 0.3447, 0.7694], ["O", 0.9725, 0.9861, 0.9671], ["O", 0.3567, 0.193, 0.9641], ["O", 0.4201, 0.3022, 0.7033], ["O", 0.8172, 0.4536, 0.7596], ["Zn", 0.18, 0.1913, 0.6289], ["Al", 0.0096, 0.5602, 0.929], ["O", 0.5438, 0.42, 0.7752], ["Al", 0.7361, 0.4932, 0.6833], ["Al", 0.7796, 0.926, 0.6849], ["Al", 0.7455, 0.5088, 0.8367], ["O", 0.7154, 0.6901, 0.9247], ["O", 0.2149, 0.6668, 0.8535], ["Zn", 0.4339, 0.8515, 0.85], ["Al", 0.2536, 0.5958, 0.7064], ["Al", 0.3036, 0.3238, 0.7246], ["O", 0.4285, 0.7696, 0.7137], ["Al", 0.7766, 0.1438, 0.9303], ["O", 0.1118, 0.2315, 0.7173], ["O", 0.2568, 0.2584, 0.7599], ["O", 0.6255, 0.965, 0.9219]]}, "structure_after_r2scan": {"lattice_angstrom": [[9.228, 5.328, 0.0], [-9.228, 5.328, 0.0], [0.0, 0.0, 47.481]], "sites_fractional": [["Si", 0.9985, 0.4981, 0.5766], ["Si", 0.1707, 0.8355, 0.5787], ["Si", 0.9992, 0.997, 0.5769], ["Si", 0.1631, 0.3347, 0.5777], ["Si", 0.3312, 0.6641, 0.5766], ["Si", 0.3329, 0.1667, 0.5753], ["Si", 0.5003, 0.4985, 0.5761], ["Si", 0.6641, 0.8304, 0.5749], ["Si", 0.4994, 0.0007, 0.5771], ["Si", 0.6678, 0.3324, 0.5764], ["Si", 0.8302, 0.666, 0.5764], ["Si", 0.8315, 0.1569, 0.5799], ["C", 0.165, 0.6659, 0.5644], ["C", 0.3331, 0.0, 0.5633], ["C", 0.1642, 0.1666, 0.5642], ["C", 0.332, 0.4975, 0.5639], ["C", 0.4981, 0.8326, 0.5638], ["C", 0.5012, 0.3324, 0.5634], ["C", 0.6652, 0.6653, 0.5627], ["C", 0.8329, 0.9966, 0.5636], ["C", 0.6693, 0.1655, 0.565], ["C", 0.8332, 0.5001, 0.5635], ["C", 0.0011, 0.8319, 0.5649], ["C", 0.9953, 0.3294, 0.5649], ["Si", 0.1662, 0.6668, 0.5244], ["Si", 0.3331, 0.9996, 0.524], ["Si", 0.1658, 0.1667, 0.5242], ["Si", 0.3328, 0.4993, 0.5242], ["Si", 0.4993, 0.8332, 0.5241], ["Si", 0.5004, 0.3331, 0.5238], ["Si", 0.6664, 0.6663, 0.5235], ["Si", 0.8335, 0.9999, 0.524], ["Si", 0.6677, 0.1665, 0.5247], ["Si", 0.8334, 0.5, 0.5239], ["Si", 0.0005, 0.8331, 0.5245], ["Si", 0.9985, 0.3321, 0.5246], ["C", 0.1667, 0.5, 0.511], ["C", 0.3333, 0.8333, 0.511], ["C", 0.1667, 1.0, 0.511], ["C", 0.3333, 0.3333, 0.511], ["C", 0.5, 0.6667, 0.511], ["C", 0.5, 0.1667, 0.511], ["C", 0.6667, 0.5, 0.511], ["C", 0.8333, 0.8333, 0.511], ["C", 0.6667, 1.0, 0.511], ["C", 0.8333, 0.3333, 0.511], ["C", 0.0, 0.6667, 0.511], ["C", 0.0, 0.1667, 0.511], ["Si", 0.1667, 0.5, 0.4711], ["Si", 0.3333, 0.8333, 0.4711], ["Si", 0.1667, 1.0, 0.4711], ["Si", 0.3333, 0.3333, 0.4711], ["Si", 0.5, 0.6667, 0.4711], ["Si", 0.5, 0.1667, 0.4711], ["Si", 0.6667, 0.5, 0.4711], ["Si", 0.8333, 0.8333, 0.4711], ["Si", 0.6667, 1.0, 0.4711], ["Si", 0.8333, 0.3333, 0.4711], ["Si", 0.0, 0.6667, 0.4711], ["Si", 0.0, 0.1667, 0.4711], ["C", 0.1667, 0.6667, 0.4578], ["C", 0.3333, 0.0, 0.4578], ["C", 0.1667, 0.1667, 0.4578], ["C", 0.3333, 0.5, 0.4578], ["C", 0.5, 0.8333, 0.4578], ["C", 0.5, 0.3333, 0.4578], ["C", 0.6667, 0.6667, 0.4578], ["C", 0.8333, 0.0, 0.4578], ["C", 0.6667, 0.1667, 0.4578], ["C", 0.8333, 0.5, 0.4578], ["C", 0.0, 0.8333, 0.4578], ["C", 0.0, 0.3333, 0.4578], ["Si", 0.1667, 0.6667, 0.4181], ["Si", 0.3333, 0.0, 0.4181], ["Si", 0.1667, 0.1667, 0.4181], ["Si", 0.3333, 0.5, 0.4181], ["Si", 0.5, 0.8333, 0.4181], ["Si", 0.5, 0.3333, 0.4181], ["Si", 0.6667, 0.6667, 0.4181], ["Si", 0.8333, 0.0, 0.4181], ["Si", 0.6667, 0.1667, 0.4181], ["Si", 0.8333, 0.5, 0.4181], ["Si", 0.0, 0.8333, 0.4181], ["Si", 0.0, 0.3333, 0.4181], ["C", 1.0, 0.5, 0.4049], ["C", 0.1667, 0.8333, 0.4049], ["C", 0.0, 0.0, 0.4049], ["C", 0.1667, 0.3333, 0.4049], ["C", 0.3333, 0.6667, 0.4049], ["C", 0.3333, 0.1667, 0.4049], ["C", 0.5, 0.5, 0.4049], ["C", 0.6667, 0.8333, 0.4049], ["C", 0.5, 1.0, 0.4049], ["C", 0.6667, 0.3333, 0.4049], ["C", 0.8333, 0.6667, 0.4049], ["C", 0.8333, 0.1667, 0.4049], ["Si", 1.0, 0.5, 0.365], ["Si", 0.1667, 0.8333, 0.365], ["Si", 0.0, 0.0, 0.365], ["Si", 0.1667, 0.3333, 0.365], ["Si", 0.3333, 0.6667, 0.365], ["Si", 0.3333, 0.1667, 0.365], ["Si", 0.5, 0.5, 0.365], ["Si", 0.6667, 0.8333, 0.365], ["Si", 0.5, 1.0, 0.365], ["Si", 0.6667, 0.3333, 0.365], ["Si", 0.8333, 0.6667, 0.365], ["Si", 0.8333, 0.1667, 0.365], ["C", 0.1667, 0.6667, 0.3518], ["C", 0.3333, 0.0, 0.3518], ["C", 0.1667, 0.1667, 0.3518], ["C", 0.3333, 0.5, 0.3518], ["C", 0.5, 0.8333, 0.3518], ["C", 0.5, 0.3333, 0.3518], ["C", 0.6667, 0.6667, 0.3518], ["C", 0.8333, 0.0, 0.3518], ["C", 0.6667, 0.1667, 0.3518], ["C", 0.8333, 0.5, 0.3518], ["C", 0.0, 0.8333, 0.3518], ["C", 0.0, 0.3333, 0.3518], ["H", 0.1667, 0.6667, 0.3292], ["H", 0.3333, 0.0, 0.3292], ["H", 0.1667, 0.1667, 0.3292], ["H", 0.3333, 0.5, 0.3292], ["H", 0.5, 0.8333, 0.3292], ["H", 0.5, 0.3333, 0.3292], ["H", 0.6667, 0.6667, 0.3292], ["H", 0.8333, 0.0, 0.3292], ["H", 0.6667, 0.1667, 0.3292], ["H", 0.8333, 0.5, 0.3292], ["H", 0.0, 0.8333, 0.3292], ["H", 0.0, 0.3333, 0.3292], ["Si", 0.0013, 0.5012, 0.999], ["Si", 0.166, 0.8351, 0.9992], ["Si", 0.9953, 0.9973, 0.0003], ["Si", 0.1667, 0.3334, 0.9976], ["Si", 0.3375, 0.672, 0.9983], ["Si", 0.3344, 0.1688, 0.0001], ["Si", 0.5004, 0.4998, 0.0003], ["Si", 0.6724, 0.8351, 0.0022], ["Si", 0.5016, 0.0044, 0.0019], ["Si", 0.6658, 0.3333, 0.0011], ["Si", 0.8345, 0.665, 0.0026], ["Si", 0.8298, 0.1655, 0.9998], ["C", 0.169, 0.6686, 0.012], ["C", 0.3331, 0.0019, 0.013], ["C", 0.1662, 0.1668, 0.0118], ["C", 0.3332, 0.5016, 0.0116], ["C", 0.503, 0.8363, 0.0134], ["C", 0.4992, 0.3342, 0.014], ["C", 0.6663, 0.6653, 0.0141], ["C", 0.834, 0.0027, 0.0145], ["C", 0.6668, 0.1689, 0.0142], ["C", 0.8343, 0.4984, 0.0136], ["C", 0.0005, 0.8332, 0.0139], ["C", 0.0007, 0.3333, 0.0117], ["Si", 0.1672, 0.6668, 0.0522], ["Si", 0.333, 0.0005, 0.0529], ["Si", 0.1665, 0.1668, 0.0524], ["Si", 0.3328, 0.5002, 0.0522], ["Si", 0.5004, 0.8338, 0.0531], ["Si", 0.4996, 0.3333, 0.0533], ["Si", 0.6661, 0.666, 0.0535], ["Si", 0.8335, 0.0008, 0.0534], ["Si", 0.6668, 0.1672, 0.0534], ["Si", 0.8337, 0.4993, 0.0532], ["Si", 0.0004, 0.8333, 0.0532], ["Si", 0.0005, 0.3332, 0.0522], ["C", 0.1667, 0.5, 0.0662], ["C", 0.3333, 0.8333, 0.0662], ["C", 0.1667, 1.0, 0.0662], ["C", 0.3333, 0.3333, 0.0662], ["C", 0.5, 0.6667, 0.0662], ["C", 0.5, 0.1667, 0.0662], ["C", 0.6667, 0.5, 0.0662], ["C", 0.8333, 0.8333, 0.0662], ["C", 0.6667, 1.0, 0.0662], ["C", 0.8333, 0.3333, 0.0662], ["C", 0.0, 0.6667, 0.0662], ["C", 0.0, 0.1667, 0.0662], ["Si", 0.1667, 0.5, 0.1061], ["Si", 0.3333, 0.8333, 0.1061], ["Si", 0.1667, 1.0, 0.1061], ["Si", 0.3333, 0.3333, 0.1061], ["Si", 0.5, 0.6667, 0.1061], ["Si", 0.5, 0.1667, 0.1061], ["Si", 0.6667, 0.5, 0.1061], ["Si", 0.8333, 0.8333, 0.1061], ["Si", 0.6667, 1.0, 0.1061], ["Si", 0.8333, 0.3333, 0.1061], ["Si", 0.0, 0.6667, 0.1061], ["Si", 0.0, 0.1667, 0.1061], ["C", 0.1667, 0.6667, 0.1193], ["C", 0.3333, 0.0, 0.1193], ["C", 0.1667, 0.1667, 0.1193], ["C", 0.3333, 0.5, 0.1193], ["C", 0.5, 0.8333, 0.1193], ["C", 0.5, 0.3333, 0.1193], ["C", 0.6667, 0.6667, 0.1193], ["C", 0.8333, 0.0, 0.1193], ["C", 0.6667, 0.1667, 0.1193], ["C", 0.8333, 0.5, 0.1193], ["C", 0.0, 0.8333, 0.1193], ["C", 0.0, 0.3333, 0.1193], ["Si", 0.1667, 0.6667, 0.1591], ["Si", 0.3333, 0.0, 0.1591], ["Si", 0.1667, 0.1667, 0.1591], ["Si", 0.3333, 0.5, 0.1591], ["Si", 0.5, 0.8333, 0.1591], ["Si", 0.5, 0.3333, 0.1591], ["Si", 0.6667, 0.6667, 0.1591], ["Si", 0.8333, 0.0, 0.1591], ["Si", 0.6667, 0.1667, 0.1591], ["Si", 0.8333, 0.5, 0.1591], ["Si", 0.0, 0.8333, 0.1591], ["Si", 0.0, 0.3333, 0.1591], ["C", 1.0, 0.5, 0.1722], ["C", 0.1667, 0.8333, 0.1722], ["C", 0.0, 0.0, 0.1722], ["C", 0.1667, 0.3333, 0.1722], ["C", 0.3333, 0.6667, 0.1722], ["C", 0.3333, 0.1667, 0.1722], ["C", 0.5, 0.5, 0.1722], ["C", 0.6667, 0.8333, 0.1722], ["C", 0.5, 1.0, 0.1722], ["C", 0.6667, 0.3333, 0.1722], ["C", 0.8333, 0.6667, 0.1722], ["C", 0.8333, 0.1667, 0.1722], ["Si", 1.0, 0.5, 0.2121], ["Si", 0.1667, 0.8333, 0.2121], ["Si", 0.0, 0.0, 0.2121], ["Si", 0.1667, 0.3333, 0.2121], ["Si", 0.3333, 0.6667, 0.2121], ["Si", 0.3333, 0.1667, 0.2121], ["Si", 0.5, 0.5, 0.2121], ["Si", 0.6667, 0.8333, 0.2121], ["Si", 0.5, 1.0, 0.2121], ["Si", 0.6667, 0.3333, 0.2121], ["Si", 0.8333, 0.6667, 0.2121], ["Si", 0.8333, 0.1667, 0.2121], ["C", 0.1667, 0.6667, 0.2254], ["C", 0.3333, 0.0, 0.2254], ["C", 0.1667, 0.1667, 0.2254], ["C", 0.3333, 0.5, 0.2254], ["C", 0.5, 0.8333, 0.2254], ["C", 0.5, 0.3333, 0.2254], ["C", 0.6667, 0.6667, 0.2254], ["C", 0.8333, 0.0, 0.2254], ["C", 0.6667, 0.1667, 0.2254], ["C", 0.8333, 0.5, 0.2254], ["C", 0.0, 0.8333, 0.2254], ["C", 0.0, 0.3333, 0.2254], ["H", 0.1667, 0.6667, 0.2479], ["H", 0.3333, 0.0, 0.2479], ["H", 0.1667, 0.1667, 0.2479], ["H", 0.3333, 0.5, 0.2479], ["H", 0.5, 0.8333, 0.2479], ["H", 0.5, 0.3333, 0.2479], ["H", 0.6667, 0.6667, 0.2479], ["H", 0.8333, 0.0, 0.2479], ["H", 0.6667, 0.1667, 0.2479], ["H", 0.8333, 0.5, 0.2479], ["H", 0.0, 0.8333, 0.2479], ["H", 0.0, 0.3333, 0.2479], ["O", 0.3295, 0.4512, 0.7088], ["Al", 0.3851, 0.4298, 0.6729], ["Al", 0.6088, 0.6589, 0.6313], ["O", 0.3259, 0.6577, 0.6103], ["Al", 0.4627, 0.8757, 0.6883], ["Al", 0.0453, 0.1561, 0.7542], ["O", 0.2676, 0.8718, 0.7655], ["O", 0.2148, 0.2682, 0.6649], ["O", 0.8389, 0.7891, 0.859], ["Al", 0.6761, 0.515, 0.9455], ["Al", 0.5373, 0.5425, 0.7929], ["O", 0.4306, 0.9933, 0.7072], ["O", 0.8091, 0.1553, 0.9663], ["O", 0.4964, 0.0073, 0.611], ["O", 0.578, 0.7258, 0.8118], ["O", 0.6985, 0.3086, 0.8165], ["O", 0.9278, 0.5872, 0.838], ["Zn", 0.0267, 0.3782, 0.6387], ["O", 0.3682, 0.7008, 0.9642], ["Al", 0.3622, 0.3383, 0.9433], ["Al", 0.1076, 0.3158, 0.9252], ["O", 0.5623, 0.8807, 0.7576], ["Al", 0.5128, 0.7176, 0.7357], ["Al", 0.1113, 0.7253, 0.7773], ["O", 0.6508, 0.3301, 0.9665], ["O", 0.0771, 0.4929, 0.7281], ["O", 0.8338, 0.1258, 0.6143], ["Zn", 0.8471, 0.7432, 0.8959], ["Zn", 0.9996, 0.8188, 0.8351], ["O", 0.4205, 0.6174, 0.7669], ["Al", 0.6687, 0.3488, 0.9038], ["O", 0.6923, 0.6452, 0.7664], ["O", 0.345, 0.4166, 0.8041], ["O", 0.8186, 0.4929, 0.9203], ["Al", 0.3445, 0.9719, 0.7981], ["O", 0.9184, 0.0189, 0.6688], ["Al", 0.8497, 0.8204, 0.9479], ["O", 0.9964, 0.8684, 0.9216], ["O", 0.5069, 0.0085, 0.9666], ["O", 0.8225, 0.6584, 0.9679], ["Al", 0.8354, 0.512, 0.6257], ["O", 0.9957, 0.9983, 0.6123], ["Zn", 0.2058, 0.4547, 0.7853], ["Zn", 0.5022, 0.2759, 0.6331], ["Al", 0.6339, 0.2858, 0.7821], ["O", 0.3912, 0.0905, 0.6565], ["O", 0.5055, 0.4878, 0.9651], ["Al", 0.929, 0.354, 0.7459], ["O", 0.5143, 0.5048, 0.6104], ["O", 0.1821, 0.5282, 0.668], ["O", 0.1471, 0.8095, 0.8137], ["O", 0.5297, 0.3485, 0.9244], ["O", 0.7385, 0.7836, 0.6545], ["O", 0.952, 0.7065, 0.7617], ["O", 0.6391, 0.1809, 0.9176], ["Al", 0.834, 0.9648, 0.6305], ["Al", 0.4874, 0.7829, 0.7896], ["O", 0.6817, 0.8046, 0.7173], ["O", 0.6509, 0.2542, 0.6879], ["Al", 0.7642, 0.1804, 0.6899], ["O", 0.3167, 0.11, 0.8104], ["O", 0.4539, 0.6022, 0.6558], ["O", 0.5182, 0.1023, 0.778], ["Al", 0.4563, 0.1501, 0.6901], ["O", 0.184, 0.3336, 0.9628], ["Al", 0.0997, 0.6286, 0.8283], ["O", 0.1903, 0.8502, 0.6128], ["O", 0.5119, 0.0166, 0.866], ["O", 0.8787, 0.8447, 0.8071], ["Al", 0.3206, 0.6467, 0.6456], ["Zn", 0.447, 0.9893, 0.7454], ["O", 0.657, 0.9836, 0.6829], ["Zn", 0.5938, 0.1805, 0.8461], ["O", 0.6799, 0.3499, 0.6115], ["Al", 0.3439, 0.2592, 0.7917], ["O", 0.2624, 0.3193, 0.9137], ["Al", 0.2137, 0.6412, 0.8939], ["O", 0.8152, 0.6524, 0.611], ["Al", 0.5304, 0.8514, 0.9535], ["Al", 0.7785, 0.5532, 0.7487], ["O", 0.1098, 0.4792, 0.9131], ["Al", 0.3484, 0.9457, 0.6331], ["Al", 0.7292, 0.7386, 0.8293], ["O", 0.9326, 0.1922, 0.915], ["O", 0.8414, 0.5079, 0.6608], ["Al", 0.4878, 0.9724, 0.9025], ["O", 0.0002, 0.5036, 0.9651], ["O", 0.981, 0.4926, 0.6119], ["O", 0.3918, 0.7807, 0.8938], ["O", 0.6719, 0.825, 0.6098], ["O", 0.6561, 0.5508, 0.8229], ["O", 0.4181, 0.862, 0.812], ["O", 0.1174, 0.7126, 0.9125], ["Al", 0.4979, 0.1633, 0.9458], ["O", 0.3323, 0.1751, 0.6097], ["O", 0.9348, 0.2676, 0.6735], ["Al", 0.044, 0.1903, 0.6817], ["O", 0.5352, 0.4067, 0.6662], ["O", 0.9097, 0.9762, 0.7568], ["O", 0.1653, 0.8438, 0.9655], ["O", 0.1502, 0.3329, 0.6124], ["O", 0.6687, 0.3643, 0.868], ["O", 0.3589, 0.0078, 0.9213], ["Al", 0.8631, 0.8076, 0.772], ["Al", 0.1661, 0.8806, 0.9301], ["O", 0.1195, 0.5766, 0.7933], ["O", 0.7309, 0.5339, 0.7148], ["Zn", 0.7504, 0.9954, 0.7409], ["O", 0.8141, 0.1867, 0.7264], ["O", 0.6758, 0.8326, 0.9672], ["O", 0.3677, 0.8227, 0.6569], ["O", 0.0161, 0.2893, 0.7693], ["O", 0.9681, 0.9761, 0.9671], ["O", 0.3532, 0.183, 0.9644], ["O", 0.3939, 0.2284, 0.7128], ["O", 0.7926, 0.3963, 0.7602], ["Zn", 0.1718, 0.1728, 0.6279], ["Al", 0.9993, 0.5435, 0.9305], ["O", 0.5262, 0.3697, 0.7785], ["Al", 0.7013, 0.4439, 0.6839], ["Al", 0.7525, 0.879, 0.6843], ["Al", 0.7449, 0.4646, 0.8373], ["O", 0.7099, 0.6775, 0.9251], ["O", 0.2043, 0.6329, 0.8559], ["Zn", 0.4027, 0.8166, 0.8524], ["Al", 0.2182, 0.5433, 0.7046], ["Al", 0.2813, 0.2798, 0.7252], ["O", 0.3871, 0.7176, 0.7104], ["Al", 0.7701, 0.1246, 0.931], ["O", 0.089, 0.1878, 0.7174], ["O", 0.2312, 0.2207, 0.7611], ["O", 0.6185, 0.9458, 0.9227]]}, "definitions": "The barrier for holes is the channel's valence edge less the insulator's, and that for electrons is the insulator's conduction edge less the channel's. By our own rule, the glass's valence edge passes over one filled level for every 20 anions, which in oxides usually puts it 0.2 to 0.7 eV under the highest, and with nitrogen can put it further. Its conduction edge passes over up to as many empty levels that are spread over fewer than ten atoms.", "run_times": ["r²SCAN and HSE06 on the channel's crystal (8 atoms): 8 s on 16 vCPUs (Intel Xeon).", "melt, quench and vibrations of the glass with PET-MAD, 6 runs (132 atoms): 2,350 to 3,470 s each on 4 vCPUs (AMD EPYC).", "r²SCAN relaxation of the glass in the DFT code, 6 runs (132 atoms): 108 to 522 s each on 16 vCPUs (AMD EPYC, Intel Xeon).", "levels of the glass in the DFT code, once with HSE06 and twice with dielectric-dependent PBE0, 6 runs (132 atoms): 245 to 534 s each on 16 vCPUs (AMD EPYC, Intel Xeon).", "melt and quench of the insulator on the channel with PET-MAD, 10 runs (300 atoms): 749 to 1,697 s each on 16 vCPUs (AMD EPYC, Intel Xeon).", "r²SCAN relaxation of the stack in the DFT code, 10 runs (396 atoms): 155 to 373 s each on 16 vCPUs (AMD EPYC, Intel Xeon)."]}